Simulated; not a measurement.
{"defect": "a vacancy of O", "passivant": "F", "place": "5.4 Å into the amorphous HfO₂ from interface 1, amorphous In₂O₃ under amorphous HfO₂", "stack": "amorphous HfO₂ on amorphous In₂O₃", "series": ["the passivants of one O vacancy (at O219, a vacancy of O) in a stack of amorphous HfO₂ on amorphous In₂O₃, by the passivant", "F at the O vacancy of amorphous HfO₂ in a stack of amorphous HfO₂ on amorphous In₂O₃, by its depth at interface 1, amorphous In₂O₃ under amorphous HfO₂"], "model": "The clean cell has 250 atoms and is 11.0 × 11.0 Å in the plane. It repeats 14 Å of amorphous In₂O₃ and 12 Å of amorphous HfO₂, with no vacuum. The periodic stack has 14 Å of amorphous In₂O₃ and 12 Å of amorphous HfO₂, with two abrupt interfaces and no hydrogen. Both glasses were melted and quenched together, with walls to keep their cations from mixing, on the learned potential NEP89, and then annealed on the learned potential PET-MAD, while a restraint kept the layers from polarising along the normal. This one was chosen from 8 that r²SCAN relaxed, by their energies, gaps, built-in fields and odd coordinations. r²SCAN aged it by keeping whichever of 420 local disturbances lowered it without ordering the glass further, and relaxed its atoms and its period at a fixed area. It is one model of many possible local structures.", "method": "Plane-wave PAW DFT in our DFT code, with waves that fade out about a cutoff of 510 eV and end at 561, the one k-point (¼, ¼, ¼) and 0.01 eV of Gaussian smearing. The meta-GGA r²SCAN and the screened hybrid HSE06 each relaxed all the atoms, at a fixed lattice. The learned potential PET-MAD, which knows no charge, relaxed 68 starts of the bare defect and 44 with the passivant, and proposed their forms. Rough neutral single points, and then the relaxed states' orbitals, suggested which charges could be stable with the Fermi level between about -0.3 and 3.6 eV on HSE06's scale below. No charge past ±4 was tried, nor past ±2 in a cell that differs from the clean one only by an O atom or an added H. r²SCAN relaxed the likeliest forms, and any that were built by rule, with the charge +2, +1 or 0 when bare and +1, 0 or −1 with the passivant. In each charge that the bare defect or the passivated one held, it also relaxed any new form among the lowest two that another learned potential found from those forms and 32 or more distortions. For the bare and the passivated defect that search had two rounds, whose starts and forms are counted together, repeats included. The second had more and other distortions, and handed up to twice as many forms to r²SCAN. HSE06 relaxed the lowest of them, and further starts. Each charge's lowest state was then solved again with a free spin and a search for lower electronic states. A charge counts only if it stays at the defect, and its periodic images are removed by this study's own solution of Komsa and Pasquarello's model for layered dielectrics. The single points are only of the charges that HSE06 holds. So small a cell can't show a shallow level. A layer's band edges are calculated apart, in the same functional on a k-mesh, and lined up by the potential at its inner atoms. They are the bulk material's, and lack a thin layer's confinement, though a monolayer's are those of the lone sheet. A crystal's have r²SCAN's shift from spin–orbit coupling, which nothing else has, and a glass's lie in the tails of its bands. No energy has vibrations or temperature.", "known_errors": "Against 10 measured activation energies of H₂'s reaction with dangling bonds and of the H's loss, with zero-point terms, HSE06 was 0.35 eV off on average (16% of their size). That missed our marks, but beat predicting no change between like cases. The others' mean misses were: HISS 0.36 eV (17%), r²SCAN 0.39 eV (18%). At the Si and Ge of a channel, its barriers counted from H₂ in the gas were on average 0.33 eV too low (21%), and its energies to free an H atom 0.48 eV too high (18%). Some of the measured barriers count from H₂ dissolved in the oxide, which could move that first error by 0.1 eV (6%) either way. Those are all in Si, SiGe, SiC or SiO₂, and no other material's, passivant's or step's energy was checked. r²SCAN's anharmonic X–H stretches were on average 2.6% from 12 measured ones, some of them on free surfaces. That failed our check, as it did no better between like cases than predicting no change. Against 10 measured levels of dangling bonds at Si and SiC under SiO₂, HSE06 was 0.58 eV off on average (28% of the gap). That failed our check, as it did no better between like cases than predicting no change. On Si its +1/0 levels were on average 0.31 eV too low (28%), and its 0/−1 levels 0.13 eV too high (12%). On SiC those of a C adatom over a second-layer C, which may not be the measured centre, were 2.01 eV too high (62%). Against 46 measured levels of main-group defects in bulk crystals, placed in the middle of such stacks' channels, HSE06 gave a value for 43, and was 0.13 eV off on average (7% of the gap). That missed our marks, but beat predicting no change between like cases. Against 24 measured levels of transition metals placed likewise, HSE06 was 0.18 eV off on average (13% of the gap). That passed our check. Against 9 measured levels in insulators, which are less surely assigned, HSE06 gave a value for 7, and was 0.54 eV off on average (8% of the insulator's calculated gap), mostly too low. That missed our marks, but beat predicting no change between like cases. Against 36 measured valence offsets at insulators, HSE06 was 0.73 eV off on average (36% of their size), mostly too low. That missed our marks, but beat predicting no change between like cases. HSE06's isotropic hyperfine couplings were a median of 22% from 9 measured ones. That missed our marks, but beat predicting no change between like cases. A 4×4 k-mesh moved r²SCAN's formation energies of seven defects by up to 0.03 eV (about 1%) in a stack on Si that is 12 Å wide, and a Si vacancy's by 0.18 eV (about 5%) in one of 11 Å. The search for forms had one round unless the method says two, and it can miss a lower one, above all in a glass. After one round, a harder search put some charge over 0.1 eV lower in r²SCAN in 18 of 70 random defects, by 0.55 eV on average (19% of those formation energies) and up to 1.3. After two, a third round did so in 8 of 50 others, by 0.47 eV on average (23% of those formation energies) and up to 1.0. A state with fewer than two unpaired electrons had our DFT code's light search for lower electronic states, and its standard one lowered none of 180 such states. In 139 defects, VASP's r²SCAN levels on the same structures differed by 0.02 eV on average (0.8% of the first layer's HSE06 gap). In 73 cases drawn at random, a wider search from another seed found a passivated form over 0.1 eV lower in r²SCAN for 21, by up to 3.44 eV (74% of its binding energy). In 69 cases, VASP's r²SCAN binding energy on the same structures differed by 0.03 eV on average (0.5%).", "notes": ["The lone interstitial: In HSE06's charge −1 it brings the new bonds In13–O174, Hf133–F251, Hf136–F251 and Hf140–F251.", "Bare: In r²SCAN charge +2 lies 0.83 eV lower, by its relaxation alone, once the defect has moved to a site nearby, which isn't counted here.", "Bare: No vacancy was annealed. An ionic glass can close up around an ionised one, so charge +2 may reach lower forms, which would raise its levels. In two bulk cells of amorphous IGZO, anneals gained 0.5 to 0.9 eV, though much of that may have been the glass's own ageing.", "Bare: The defect may have further levels in its own layer's wider gap, since a charge whose orbital lies in the bands of amorphous In₂O₃ can't be kept on it here.", "Bare: At a level outside the gap of amorphous In₂O₃, one of the two charges would in time give its carrier to those bands. It stays at the defect here, since this thin cell's gap is wider or its own atoms hold it.", "With the passivant: None of the other charges that were tried gave HSE06 a deep level in that range. This cell can't show a shallow level.", "With the passivant: The defect may have further levels in its own layer's wider gap, since a charge whose orbital lies in the bands of amorphous In₂O₃ can't be kept on it here.", "Bare: In HSE06's charge +2 the atoms that have moved or rebonded reach nearly or right across the cell, so that form may need its own periodic images. "], "conventions": "Edges, levels and orbitals count from each functional's own valence edge of amorphous In₂O₃, where that layer comes nearest to the bare defect, though a lone interstitial inside that layer counts from the edge at its own place. A built-in field makes that edge vary with depth, which moves any energy that changes the charge. A binding energy is what it takes to remove the passivant, and a reaction energy is negative where passivation gives energy off. An energy at an edge or at mid-gap has the Fermi level there in amorphous In₂O₃, and each defect in its lowest held charge. Atoms keep their numbers in the clean stack, added ones follow those, and z runs across the layers. Each near atom is at its periodic image nearest the defect, so a bond may cross the cell's edge. An IAO charge is an atom's charge in our DFT code's intrinsic atomic orbitals.", "band_edges_eV": {"HSE06": {"amorphous In₂O₃": {"valence": 0.0, "conduction": 2.04}, "amorphous HfO₂": {"valence": -0.26, "conduction": 5.29}}, "HISS": {"amorphous In₂O₃": {"valence": 0.0, "conduction": 2.96}, "amorphous HfO₂": {"valence": -0.29, "conduction": 6.07}}, "TASK": {"amorphous In₂O₃": {"valence": 0.0, "conduction": 2.02}, "amorphous HfO₂": {"valence": -0.27, "conduction": 5.04}}, "r²SCAN": {"amorphous In₂O₃": {"valence": 0.0, "conduction": 1.12}, "amorphous HfO₂": {"valence": -0.26, "conduction": 4.19}}}, "binding_energy_eV": {"against a free F atom": {"with both in charge +1": {"HSE06": 7.17, "HISS": 7.39, "r²SCAN": 7.41}, "at the valence edge": {"HSE06": 3.48, "HISS": 3.29, "r²SCAN": 4.44}, "at mid-gap": {"HSE06": 4.5, "HISS": 4.77, "r²SCAN": 5.01}, "at the conduction edge": {"HSE06": 5.52, "HISS": 6.25, "r²SCAN": 5.57}}, "against interstitial F, as found at one place 5.1 Å into the amorphous HfO₂": {"at the valence edge, where HSE06 gives that the charge −1": {"HSE06": 2.96, "r²SCAN": 2.84}, "at mid-gap, where HSE06 gives that the charge −1": {"HSE06": 2.96, "r²SCAN": 2.84}, "at the conduction edge, where HSE06 gives that the charge −1": {"HSE06": 2.96, "r²SCAN": 2.84}}}, "reaction_energy_at_mid-gap_eV": {"exchanging atoms with F₂ molecules": {"HSE06": -3.72, "HISS": -4.12, "r²SCAN": -4.15}, "from HF, giving off 1/2 H₂": {"HSE06": -0.82, "HISS": -1.08, "r²SCAN": -1.33}}, "effect on the gap of amorphous In₂O₃": {"bare, it has the charge +2 across the gap, as a fixed charge or an ionised donor; with the passivant, it has the charge +1 across the gap, as a fixed charge or an ionised donor": ["HSE06", "HISS", "r²SCAN"]}, "lowest_held_charges_as_the_Fermi_level_rises_through_that_gap": {"bare": {"HSE06": ["+2"], "HISS": ["+2"], "TASK": ["+2"], "r²SCAN": ["+2"]}, "passivated": {"HSE06": ["+1"], "HISS": ["+1"], "r²SCAN": ["+1"]}}, "charge_transition_levels_eV": {"bare": {"+2/+1, which are never the lowest together in HSE06": {"HSE06": 3.68, "HISS": 4.09, "TASK": 3.36, "r²SCAN": 2.97}, "+2/0": {"HSE06": 3.33, "HISS": 3.79, "TASK": 3.15, "r²SCAN": 2.63}, "+1/0, which are never the lowest together in HSE06": {"HSE06": 2.97, "HISS": 3.48, "TASK": 2.95, "r²SCAN": 2.28}}, "passivated": "No deep level was found."}, "agreement_of_the_functionals": {"spread_of_the_binding_energy_at_mid-gap": "0.51 eV, or 11% of HSE06's binding energy", "all_give_the_reaction_with_the_elements_one_sign": true, "all_give_one_effect_on_the_gap": true}, "bare_at_mid-gap_in_HSE06": [{"charge": "+2", "net_spin_moment_mu_B": 0, "atoms": [{"atom": "Hf164", "bonds_angstrom": {"O236": 2.013, "O178": 2.032, "O172": 2.046, "O95": 2.143, "O59": 2.214, "O119": 2.368}, "iao_charge": 1.57, "iao_charge_in_the_clean_stack": 1.55}, {"atom": "Hf155", "bonds_angstrom": {"O210": 1.982, "O208": 2.07, "O93": 2.106, "O124": 2.112, "O235": 2.2, "O249": 2.222}, "iao_charge": 1.56, "iao_charge_in_the_clean_stack": 1.55}, {"atom": "In10", "bonds_angstrom": {"O72": 2.061, "O241": 2.111, "O77": 2.12, "O82": 2.171, "O62": 2.226}, "iao_charge": 1.23, "iao_charge_in_the_clean_stack": 1.23}, {"atom": "O176", "bonds_angstrom": {"Hf154": 2.114, "In36": 2.15, "In40": 2.247}, "bond_angles_degrees": [92.7, 101.9, 164.6], "iao_charge": -0.81, "iao_charge_in_the_clean_stack": -0.84}, {"atom": "In36", "bonds_angstrom": {"O248": 2.069, "O82": 2.148, "O176": 2.15, "O94": 2.157, "O114": 2.17}, "iao_charge": 1.23, "iao_charge_in_the_clean_stack": 1.21}, {"atom": "O209", "bonds_angstrom": {"In28": 2.072, "In27": 2.19, "In19": 2.211, "In42": 2.285}, "bond_angles_degrees": [89.1, 91.0, 95.5, 106.8, 117.2, 145.7], "iao_charge": -0.81, "iao_charge_in_the_clean_stack": -0.81}, {"atom": "In40", "bonds_angstrom": {"O199": 2.151, "O94": 2.179, "O63": 2.188, "O192": 2.243, "O176": 2.247, "O179": 2.278}, "iao_charge": 1.2, "iao_charge_in_the_clean_stack": 1.21}, {"atom": "O221", "bonds_angstrom": {"Hf135": 2.033, "Hf154": 2.11, "Hf159": 2.119}, "bond_angles_degrees": [106.5, 106.8, 137.5], "iao_charge": -0.76, "iao_charge_in_the_clean_stack": -0.77}], "distances_across_the_defect_angstrom": {"Hf164–Hf155": 4.59}, "new_bonds_angstrom": {"In6–O100": 2.42, "In40–O176": 2.25, "In42–O209": 2.29, "O119–Hf164": 2.37, "Hf138–O227": 2.57, "Hf152–O175": 2.31, "Hf162–O171": 2.83, "Hf164–O178": 2.03, "Hf168–O244": 2.5}, "broken_bonds_angstrom": {"In10–O176": 3.25, "In36–O209": 2.81, "In40–O221": 2.54, "In42–O81": 2.86, "Hf131–O171": 3.29, "Hf133–O210": 3.07, "Hf135–O178": 3.36}, "largest_move_of_a_host_atom_angstrom": {"within 5 Å": 1.25, "beyond": 0.77}, "included_correction_for_periodic_images_eV": 0.12}], "passivated_in_HSE06": [{"charge": "+1", "net_spin_moment_mu_B": 0, "atoms": [{"atom": "F251", "bonds_angstrom": {"Hf155": 2.112, "Hf164": 2.113}, "bond_angles_degrees": [139.3], "iao_charge": -0.48}], "new_bonds_angstrom": {"O119–Hf164": 2.19, "Hf155–F251": 2.11, "Hf164–F251": 2.11}, "largest_move_of_a_host_atom_angstrom": {"within 5 Å": 0.65, "beyond": 0.27}, "included_correction_for_periodic_images_eV": 0.03, "near_atoms_angstrom": {"F251": [0.0, 0.0, 0.0], "Hf155": [-1.97, -0.68, -0.32], "Hf164": [1.01, 1.62, 0.9], "O95": [-0.15, 2.53, -0.54], "O210": [-0.97, -2.54, -0.03], "O236": [-0.37, 1.61, 2.36], "O214": [0.09, -1.86, 2.28], "O172": [2.29, 0.34, 1.83], "O235": [-1.32, -1.39, -2.26], "O59": [2.67, 1.25, -0.41], "O124": [-2.7, 0.9, 0.94], "O93": [-2.5, 0.96, -1.57], "Hf162": [1.01, -2.97, 0.89], "Hf149": [-0.95, 2.06, -2.38], "O243": [0.15, 0.72, -3.37], "O232": [1.27, -3.07, -1.09], "O249": [-2.86, -1.62, 1.49]}}], "charges_tried_and_not_held_with_the_passivant": {"HSE06": {"0": "an electron lay in the stack's own empty states, wholly or in part"}, "r²SCAN": {"0": "an electron lay in the stack's own empty states, wholly or in part", "−1": "an electron lay in the stack's own empty states, wholly or in part"}}, "run_times": ["r²SCAN relaxation in our DFT code, 35 runs (249 to 251 atoms): 114 to 1,240 s each on 16 vCPUs (AMD EPYC, Intel Xeon).", "search of the defect's forms with the learned potential PET-MAD, 6 runs (249 to 251 atoms): 196 to 497 s each on 16 vCPUs (AMD EPYC, Intel Xeon).", "r²SCAN single point with a search for lower states in our DFT code, 6 runs (249 to 251 atoms): 163 to 946 s each on 32 vCPUs (AMD EPYC, Intel Xeon).", "r²SCAN rough single points on the proposed forms in our DFT code, 14 runs (249 to 251 atoms): 92 to 318 s each on 16 vCPUs (AMD EPYC, Intel Xeon).", "relaxations with a learned potential, and not DFT, 10 runs (249 to 251 atoms): 5 to 16 s each on one shared H100.", "HSE06 relaxation in our DFT code, 5 runs (250 to 251 atoms): 26 to 86 s each on one H200.", "HSE06 single point with a search for lower states in our DFT code, 3 runs (250 to 251 atoms): 54 to 56 s each on one H200.", "HSE06 relaxation in our DFT code, 4 runs (249 atoms): 364 to 2,103 s each on 32 vCPUs (AMD EPYC, AMD EPYC 9755).", "HSE06 single point with a search for lower states in our DFT code, 3 runs (249 atoms): 1,715 to 5,064 s each on 32 vCPUs (AMD EPYC 9755, Intel Xeon).", "HISS single point with a search for lower states in our DFT code, 4 runs (249 to 250 atoms): 2,078 to 3,153 s each on 32 vCPUs (AMD EPYC 9755, Intel Xeon).", "HISS single point with a search for lower states in our DFT code (250 atoms): 83 s on one H200.", "TASK single point with a search for lower states in our DFT code, 4 runs (249 to 250 atoms): 154 to 648 s each on 32 vCPUs (AMD EPYC, Intel Xeon)."]}